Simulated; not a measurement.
{"fragment": "cyclo[C(CH2CH3)(Si)CHCHCHCH]", "formula": "SiC7H9", "face": "IrSi(011)", "about": "Part of a network of reactions for the thermal atomic layer deposition of IrSi on itself. The slab was cut from the crystal at rev-vdW-DF2's lattice (a = 5.556, b = 3.295, c = 6.265 Å), and is 7.4 Å thick, with its lowest 50% of atoms held and Si outermost. In rev-vdW-DF2 it had the lowest surface energy, by only 1 to 3%, of 38 endings of 9 low-index faces that aren't polar, each in its smallest cell, at chemical potentials midway between those of the film's equilibria with its two neighbouring solids. In rev-vdW-DF2's tests of this slab with Cl, CO and an adatom, a finer k-mesh than the energies' moved an energy of adsorption by up to 0.03 eV (1.6%), and more held layers by 0.07 eV (4.1%), where the percentages are of those energies' mean size.", "method": "Plane-wave PAW DFT. rev-vdW-DF2 made the structures and vibrations, from starts that learned potentials proposed, and r²SCAN+rVV10, optB88-vdW and RPBE are single points on those structures. optB88-vdW is close kin to rev-vdW-DF2, so their agreement shows little, and RPBE has no dispersion, so it binds large fragments too weakly. A star marks what is adsorbed. Each fragment is alone in its cell on a clean face, where a film that grows is crowded and rough. Energies are electronic, with no zero-point energy unless they say so. The slab is Ir48Si48, with its lowest 48 atoms held, in a cell of 1.57 nm² by 27.5 Å, with a dipole correction. Its k-mesh is 2×2 shifted for structures and 2×2 shifted for energies, which are extrapolated from a Gaussian smearing of 0.2 eV. Each energy had a search for lower electronic states. rev-vdW-DF2's also tested for a magnet, and the other methods have spin only where it found one. Free molecules and solids were relaxed in rev-vdW-DF2 too, in cells and meshes of their own, and each method has one cutoff for them and the slab. Atoms count as bonded within 1.22 times the sum of their covalent radii plus 0.1 Å, and hollows of different stacking aren't told apart. Wavenumbers are with the slab held still, so by the reduced mass the stretch of a bond to one of its atoms is too low, by up to about half where that atom is much the lighter.", "search": "The learned potential PET-MAD relaxed 112 starts, which were made by docking it at random sites. It then tried 96 changes to the lowest. Another learned potential relaxed 144 more starts. DFT relaxed 5 of the proposed structures.", "known_errors": ["Against 9 binding energies of H, O and small molecules on Ru, Rh and Ir, derived from measurements, the mean absolute error was 0.33 eV (29% of the mean size) in rev-vdW-DF2, 0.49 (43%) in r²SCAN+rVV10, 0.33 (29%) in optB88-vdW and 0.29 (25%) in RPBE. In rev-vdW-DF2, all of them were too strong. RPBE's error is mostly that of NH₃ and two alkanes, which it binds too weakly or not at all. In rev-vdW-DF2, 7 differences between them of over 0.2 eV (0.61 on average) were 25% off, and 100% had the right sign. So rev-vdW-DF2 missed our pass mark (0.2 eV and 25%, with differences under 50% off and 85% right in sign). Trends between faces are barely tested. No measured case had a halogen, a precursor or a large ligand, or was on Mo or a compound.", "A random 75 early fragments were searched again, about three times as hard and from another seed. In rev-vdW-DF2 that found a state over 0.1 eV lower (3% of a mean formation energy) in 6 of them, by at most 0.8 eV. The larger ones among them had had about 50 to 65 starts on PET-MAD, where later ones have 112."], "first_starts_that_became_something_else_on_PET-MAD": {"[CH3][CH2][C]12[CH][CH][CH][CH]1[Si]2*": 9, "[CH3][CH2][C]12[CH][CH][CH]3[CH]1[Si]32*": 8, "cyclo[C(CH2CH3)CH(Si)CHCHCH]*": 7, "[CH3][CH2][C]12[CH][CH]3[CH]4[CH]1[Si]342*": 4, "others": 10}, "formation_energy_eV": {"reaction": "7 CH4(g) + SiH4(g) → cyclo[C(CH2CH3)(Si)CHCHCHCH]* + 11.5 H2(g)", "rev-vdW-DF2": 5.17, "r²SCAN+rVV10": 5.97, "optB88-vdW": 5.29, "RPBE": 7.5, "range": "2.33 eV, 39% of their mean size (0.80 eV without RPBE)", "signs": "agree"}, "in_rev-vdW-DF2": {"bonded": "Si to 3 Ir and 2 Si; C to 1 Si (×2)", "bonds_to_the_slab_Å": {"Si9–Ir(s)": [2.32, 2.54, 2.59], "Si9–Si(s)": [2.75, 2.78], "C10–Si(s)": [1.96], "C16–Si(s)": [1.97]}, "own_bonds_Å": {"C1–C5": 1.53, "C5–C8": 1.54, "C8–Si9": 1.98, "C8–C10": 1.57, "C10–C12": 1.5, "C12–C14": 1.35, "C8–C16": 1.57, "C14–C16": 1.5}, "bader_charge_e": -0.34, "bader_charges_e": {"C1": 0.02, "C5": 0.06, "C8": -0.52, "Si9": 1.26, "C10": -0.58, "C12": -0.05, "C14": -0.06, "C16": -0.56}, "work_function_eV": {"clean": 4.95, "with_it": 4.52}, "d_band_centre_of_the_bonded_atoms_when_clean_eV": -2.12, "largest_move_of_a_slab_atom_Å": 0.31, "poses_and_their_eV_above_it_on_the_structures_mesh": [["Si to 3 Ir and 2 Si; C to 1 Si (×2)", 0.0], ["Si to 3 Ir and 2 Si; C to 1 Si (×2)", 0.05], ["Si to 2 Ir and 1 Si; C to 1 Si (×2); C to 1 Ir", 0.19]], "structure_Å": "C1 0.00 0.00 3.89; H2 -0.23 0.35 4.90; H3 -0.41 0.74 3.18; H4 -0.55 -0.94 3.73; C5 1.51 -0.17 3.70; H6 1.91 -0.86 4.45; H7 2.00 0.80 3.87; C8 1.91 -0.67 2.30; Si9 1.33 0.56 0.86; C10 3.46 -0.68 2.12; H11 3.96 0.07 2.76; C12 3.84 -2.11 2.39; H13 4.88 -2.44 2.51; C14 2.76 -2.91 2.41; H15 2.79 -4.00 2.52; C16 1.50 -2.16 2.08; H17 0.62 -2.46 2.67; Si(s) 0.93 1.65 -1.63; Ir(s) 1.54 -0.68 -1.10; Ir(s) 3.07 1.89 -0.43; Ir(s) -0.93 0.48 -0.42; Si(s) 3.89 -0.32 0.24; Si(s) 1.29 -2.73 0.21"}, "run_times": ["a search for a fragment's poses with the learned potential PET-MAD (113 atoms): 1,031 s on 16 vCPUs (AMD EPYC).", "relaxations with a learned potential, and not DFT (113 atoms): 17 s on one shared H100.", "rev-vdW-DF2 relaxation of a slab, 6 runs (96 to 113 atoms): 55 to 513 s each on 16 vCPUs (AMD EPYC, Intel Xeon).", "rev-vdW-DF2 single point on a slab, with a search for lower electronic states, 3 runs (96 to 113 atoms): 26 to 307 s each on 16 vCPUs (AMD EPYC).", "r²SCAN+rVV10 single point on a slab, with a search for lower electronic states, 2 runs (96 to 113 atoms): 161 to 174 s each on 16 vCPUs (AMD EPYC).", "optB88-vdW single point on a slab, with a search for lower electronic states, 2 runs (96 to 113 atoms): 31 to 116 s each on 16 vCPUs (AMD EPYC).", "RPBE single point on a slab, with a search for lower electronic states, 2 runs (96 to 113 atoms): 26 to 60 s each on 16 vCPUs (AMD EPYC, Intel Xeon).", "rev-vdW-DF2 force constants of an adsorbate by finite differences in the DFT code, 3 runs (113 atoms): 969 to 1,217 s each on 16 vCPUs (AMD EPYC, Intel Xeon)."]}